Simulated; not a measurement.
{"material": "amorphous SiO₂/largely crystalline HfO₂ with an oxide layer of 50% Al and 50% Y", "family": "dipole layers between amorphous silica and largely crystalline hafnia", "design": {"dopant": "Y", "codopant": "Al", "share": 50}, "added_cations_1e14_per_cm2": {"Al": 3.63, "Y": 3.63}, "method": "Learned potentials made this structure. NEP89 quenched the two films, and PET-MAD relaxed them, and then, with every mass set to 25 u, melted the middle of the stack at 5000 K, held it at 3200 K for 4.5 ps, cooled it to 1400 K in 9 ps and then to 100 K, and relaxed it. r²SCAN at 500 eV (PAW, Γ point, dipole correction) then relaxed it for up to 12 steps, towards 0.12 eV/Å. Atoms tagged 0 stayed where the potentials put them, and those tagged 2 moved as one body. The undoped stacks' and crystalline oxides' values were calculated beforehand in the DFT code, with the same PAW files. A threshold shift is the vacuum step of a blank, which is the same stack with a layer of HfO₂, less this stack's.", "check_against_measurements": "This method missed its check: for six elements, differences between mean shifts were 0.32 V off, where 0.25 was allowed and predicting no change gives 0.44. That supports a large change's direction, and not its size. The other quantities are unchecked. Measured with Al alone, in other stacks: +40 mV for each 10¹⁴/cm² (Suarez-Segovia et al., IEEE Electron Device Letters), and +0.12 V for 0.56 nm of its oxide (Zheng et al., IEEE Transactions on Electron Devices, 2022). Measured with Y alone, in other stacks: −0.14 V for 0.1 nm of its oxide, and −0.22 V for 0.7 nm (Zheng et al., IEEE Transactions on Electron Devices, 2022).", "limits": "There is no silicon channel, gate metal or fixed charge, and the layer was put at the interface by hand. The potentials have no explicit long-range electrostatics. PET-MAD's energies favour large dipoles more than r²SCAN's do, so it probably exaggerates differences between layers. The slab's free faces can set its gap. The melt's height is fixed by an assumed volume for each oxide, which the added thickness mostly repeats.", "note": "This is one small glass. Its step scatters from glass to glass by 0.6 to 1.2 V, depending on the layer, so only the mean of many is a prediction. A state's shares are as the DFT code divides it among the atoms, and another division would give other shares.", "zero_of_the_shifts": "The blank only adds HfO₂ to HfO₂, which should shift nothing, yet its vacuum step lies 0.26 ± 0.05 V from that of the stack with no layer, for an unknown cause. So the zero of these shifts is unsure by about that much, and those from the blank were mostly more negative than the measured ones. This layer's mean shift is negative from the blank and positive from the stack with no layer, so the calculation doesn't show which way it moves a threshold.", "threshold_shift_of_all_cells_V": {"mean": -0.181, "standard_error": 0.07, "cells": 128, "mean_from_the_stack_with_no_layer": 0.084}, "r2SCAN": {"vacuum_step_hafnia_less_silica_eV": -1.811, "slab_gap_eV": 3.733, "highest_filled_state_shares": {"O": 0.95, "Si": 0.04, "Hf": 0.0, "Y": 0.01, "Al": 0.0}, "lowest_empty_state_shares": {"O": 0.39, "Si": 0.0, "Hf": 0.61, "Y": 0.0, "Al": 0.0}, "threshold_shift_V": 0.226, "largest_force_left_eV_per_angstrom": 0.061, "dopants": {"Al": {"effective_coordination_number": 4.18, "oxygen_bond_angstrom": 1.788, "share_of_its_oxygens_on_Si": 0.38, "share_of_its_oxygens_on_Hf": 0.75}, "Y": {"effective_coordination_number": 5.36, "oxygen_bond_angstrom": 2.297, "share_of_its_oxygens_on_Si": 0.52, "share_of_its_oxygens_on_Hf": 0.57}}, "Si_O_Si_bridges": 40, "oxygens_on_one_Si": 16, "O_O_bonds": 0}, "structure_from_the_learned_potentials": {"cell_angstrom": [10.5, 10.5, 29.0], "elements": "O O Si O O O O Si O O O Si O O O Si O Si Si O O O O O O O Si O Si Si O O O Si O O Si O Si O Si O O O O Si O O Si O Si O O O O Si O O Si O O Si Si O O Si Si O Si Si O O O Hf O Hf O Hf Hf Hf Hf Hf O O O O O Hf O O O O O O O Hf O Hf O Hf O Hf O O Hf O Hf O Hf O O O Hf O O O O Hf O O O O O Hf O Hf Hf O O O Hf O Hf O O O O Hf O Hf O O O O Y Al Y O Al O O O O Al O Y Y O O O O O Al O", "tags": "01110110011110011111010011011001010100000110011000001100011110110000110111122212122222121112121122212221112212111122212212121121121111112222212111111111111111111111", "positions_angstrom": [[8.967, 6.445, 8.36], [2.259, 1.059, 11.403], [1.134, 3.209, 13.602], [4.987, 6.739, 9.933], [9.405, 0.626, 8.246], [9.109, 6.363, 12.636], [9.338, 4.853, 10.52], [9.169, 3.607, 6.491], [5.308, 5.463, 5.532], [5.67, 3.214, 12.84], [3.861, 7.837, 14.652], [9.275, 7.53, 13.774], [5.743, 7.528, 12.335], [7.286, 8.563, 8.124], [1.901, 3.538, 7.773], [4.14, 6.504, 15.609], [0.377, 7.73, 14.019], [2.037, 4.305, 9.199], [8.964, 0.11, 9.697], [2.827, 9.509, 9.936], [4.008, 9.13, 7.613], [3.71, 4.636, 9.317], [6.119, 5.39, 7.965], [0.86, 5.498, 9.034], [5.628, 9.205, 10.358], [0.418, 1.742, 13.158], [3.455, 10.267, 8.608], [8.288, 3.738, 12.643], [2.575, 9.909, 11.485], [6.698, 5.622, 6.413], [3.082, 10.198, 5.451], [9.918, 0.853, 10.8], [2.336, 0.606, 7.784], [0.637, 0.806, 11.851], [7.866, 4.524, 6.066], [6.224, 9.601, 14.178], [9.377, 0.523, 6.619], [7.292, 7.122, 6.058], [1.704, 3.716, 6.17], [3.676, 7.601, 5.317], [1.979, 0.696, 6.19], [3.536, 9.382, 12.63], [8.675, 9.045, 13.256], [3.804, 6.419, 7.497], [4.608, 0.813, 9.131], [7.185, 2.758, 13.332], [7.63, 1.159, 12.989], [8.884, 2.026, 6.167], [8.414, 7.812, 9.034], [9.402, 3.874, 8.076], [4.685, 5.792, 8.688], [0.396, 0.261, 6.042], [1.909, 3.425, 10.496], [8.472, 7.05, 15.078], [2.661, 4.949, 5.608], [9.754, 5.168, 8.981], [0.123, 4.007, 5.809], [0.316, 4.353, 12.787], [7.738, 10.249, 13.811], [5.201, 1.086, 11.496], [7.523, 7.325, 10.321], [7.172, 8.71, 6.49], [9.382, 4.838, 12.153], [7.394, 0.513, 9.927], [8.358, 9.813, 6.121], [4.127, 9.036, 5.996], [3.829, 6.07, 5.914], [2.122, 2.226, 5.614], [6.009, 7.686, 10.768], [5.783, 0.307, 10.257], [5.762, 9.239, 5.824], [9.35, 9.003, 9.62], [2.143, 9.974, 18.119], [6.303, 10.419, 16.242], [3.917, 6.795, 19.54], [3.806, 9.418, 22.148], [0.304, 5.537, 23.628], [2.053, 1.582, 23.251], [5.447, 5.493, 19.505], [7.301, 4.174, 22.158], [7.344, 3.151, 18.266], [2.054, 6.834, 23.256], [9.044, 5.584, 21.676], [7.306, 7.982, 23.683], [9.042, 0.334, 21.665], [0.304, 7.98, 23.678], [3.903, 9.606, 20.042], [0.303, 4.171, 22.153], [7.277, 9.668, 19.897], [7.029, 8.652, 17.075], [0.089, 9.32, 16.126], [5.557, 8.304, 21.867], [8.5, 4.932, 17.758], [2.053, 5.583, 21.672], [6.98, 6.879, 19.164], [3.506, 8.332, 18.286], [7.301, 2.729, 23.68], [7.303, 9.42, 22.148], [9.05, 3.058, 21.864], [8.854, 5.774, 19.484], [9.053, 8.304, 21.864], [0.302, 9.419, 22.149], [7.298, 0.287, 23.622], [1.553, 7.382, 19.068], [0.386, 8.771, 18.05], [0.334, 9.818, 19.999], [9.049, 1.583, 23.25], [5.552, 3.057, 21.866], [1.989, 0.753, 19.647], [5.555, 5.586, 21.674], [5.844, 4.446, 17.835], [4.785, 1.028, 15.501], [3.246, 1.034, 16.798], [2.006, 0.284, 15.391], [3.805, 0.284, 23.621], [2.055, 3.054, 21.861], [0.304, 2.727, 23.673], [9.121, 0.851, 19.65], [5.551, 0.334, 21.662], [3.804, 7.979, 23.678], [0.362, 1.97, 20.044], [2.054, 8.304, 21.864], [9.305, 7.604, 18.702], [5.555, 6.833, 23.261], [1.028, 9.711, 12.091], [1.713, 8.789, 14.979], [5.552, 1.58, 23.251], [0.837, 3.303, 15.227], [3.769, 4.358, 20.042], [0.296, 0.287, 23.621], [5.495, 0.508, 19.448], [7.278, 1.803, 19.857], [2.149, 5.571, 19.562], [1.483, 4.466, 17.908], [5.455, 5.673, 15.107], [3.799, 1.546, 19.06], [7.3, 5.537, 23.638], [9.052, 6.834, 23.26], [3.8, 2.726, 23.68], [3.804, 4.171, 22.155], [2.051, 0.332, 21.668], [0.159, 4.63, 19.927], [3.804, 5.536, 23.63], [7.313, 4.414, 20.026], [10.236, 0.962, 16.183], [2.056, 4.106, 16.27], [3.811, 2.767, 11.482], [6.464, 1.367, 17.643], [7.72, 8.488, 18.662], [4.662, 7.067, 17.066], [2.753, 3.216, 13.389], [1.315, 1.782, 17.75], [2.146, 7.966, 16.721], [4.913, 8.607, 13.384], [7.053, 2.964, 14.949], [7.082, 6.384, 16.472], [4.883, 3.429, 14.911], [9.291, 10.246, 18.025], [3.365, 2.974, 16.448], [8.169, 0.252, 15.328], [2.918, 5.456, 15.571], [4.738, 9.952, 17.644], [0.401, 3.148, 18.631], [9.295, 2.449, 18.085]]}, "structure_after_r2SCAN": {"cell_angstrom": [10.5, 10.5, 29.0], "elements": "O O Si O O O O Si O O O Si O O O Si O Si Si O O O O O O O Si O Si Si O O O Si O O Si O Si O Si O O O O Si O O Si O Si O O O O Si O O Si O O Si Si O O Si Si O Si Si O O O Hf O Hf O Hf Hf Hf Hf Hf O O O O O Hf O O O O O O O Hf O Hf O Hf O Hf O O Hf O Hf O Hf O O O Hf O O O O Hf O O O O O Hf O Hf Hf O O O Hf O Hf O O O O Hf O Hf O O O O Y Al Y O Al O O O O Al O Y Y O O O O O Al O", "tags": "01110110011110011111010011011001010100000110011000001100011110110000110111122212122222121112121122212221112212111122212212121121121111112222212111111111111111111111", "positions_angstrom": [[8.967, 6.445, 8.36], [2.196, 1.103, 11.311], [1.06, 3.323, 13.487], [4.958, 6.77, 9.909], [9.405, 0.626, 8.246], [9.004, 6.472, 12.509], [9.276, 4.852, 10.488], [9.169, 3.607, 6.491], [5.308, 5.463, 5.532], [5.608, 3.329, 12.741], [3.731, 7.95, 14.534], [9.145, 7.652, 13.63], [5.688, 7.532, 12.314], [7.286, 8.563, 8.124], [1.901, 3.538, 7.773], [3.954, 6.608, 15.475], [0.246, 7.804, 13.878], [2.03, 4.315, 9.188], [8.923, 0.118, 9.679], [2.774, 9.513, 9.907], [4.008, 9.13, 7.613], [3.708, 4.632, 9.318], [6.119, 5.39, 7.965], [0.86, 5.498, 9.034], [5.611, 9.223, 10.371], [0.341, 1.868, 13.048], [3.455, 10.267, 8.608], [8.231, 3.866, 12.673], [2.498, 9.961, 11.431], [6.698, 5.622, 6.413], [3.082, 10.198, 5.451], [9.856, 0.899, 10.766], [2.336, 0.606, 7.784], [0.586, 0.894, 11.784], [7.866, 4.524, 6.066], [6.107, 9.719, 14.011], [9.377, 0.523, 6.619], [7.292, 7.122, 6.058], [1.704, 3.716, 6.17], [3.676, 7.601, 5.317], [1.979, 0.696, 6.19], [3.457, 9.449, 12.566], [8.568, 9.174, 13.105], [3.804, 6.419, 7.497], [4.608, 0.813, 9.131], [7.098, 2.878, 13.285], [7.555, 1.3, 12.902], [8.884, 2.026, 6.167], [8.414, 7.812, 9.034], [9.402, 3.874, 8.076], [4.685, 5.792, 8.688], [0.396, 0.261, 6.042], [1.871, 3.449, 10.485], [8.31, 7.2, 14.916], [2.661, 4.949, 5.608], [9.754, 5.168, 8.981], [0.123, 4.007, 5.809], [0.268, 4.499, 12.708], [7.622, 10.365, 13.68], [5.157, 1.093, 11.5], [7.495, 7.325, 10.304], [7.172, 8.71, 6.49], [9.311, 4.938, 12.108], [7.361, 0.528, 9.908], [8.358, 9.813, 6.121], [4.127, 9.036, 5.996], [3.829, 6.07, 5.914], [2.122, 2.226, 5.614], [5.988, 7.695, 10.752], [5.762, 0.323, 10.265], [5.762, 9.239, 5.824], [9.325, 9.014, 9.641], [1.909, 10.107, 17.893], [6.108, 10.536, 16.053], [3.648, 6.931, 19.362], [3.537, 9.558, 21.914], [0.036, 5.677, 23.394], [1.784, 1.721, 23.017], [5.184, 5.627, 19.252], [7.033, 4.314, 21.924], [7.104, 3.284, 18.019], [1.786, 6.974, 23.022], [8.776, 5.724, 21.442], [7.038, 8.122, 23.449], [8.773, 0.473, 21.431], [0.035, 8.12, 23.445], [3.644, 9.736, 19.822], [0.035, 4.311, 21.919], [7.032, 9.805, 19.668], [6.798, 8.763, 16.875], [-0.079, 9.469, 15.888], [5.288, 8.444, 21.633], [8.26, 5.073, 17.535], [1.784, 5.723, 21.439], [6.734, 7.012, 18.976], [3.272, 8.462, 18.088], [7.033, 2.869, 23.447], [7.035, 9.56, 21.914], [8.782, 3.198, 21.63], [8.596, 5.906, 19.261], [8.784, 8.444, 21.63], [0.034, 9.559, 21.916], [7.03, 0.427, 23.388], [1.302, 7.517, 18.833], [0.148, 8.904, 17.815], [0.087, 9.949, 19.769], [8.781, 1.723, 23.016], [5.284, 3.197, 21.633], [1.732, 0.886, 19.418], [5.287, 5.726, 21.44], [5.6, 4.563, 17.595], [4.588, 1.134, 15.298], [3.053, 1.146, 16.6], [1.833, 0.424, 15.187], [3.537, 0.424, 23.387], [1.787, 3.194, 21.628], [0.036, 2.867, 23.44], [8.867, 0.991, 19.415], [5.282, 0.474, 21.429], [3.536, 8.118, 23.444], [0.104, 2.106, 19.84], [1.786, 8.444, 21.63], [9.054, 7.737, 18.479], [5.287, 6.973, 23.027], [0.965, 9.803, 12.101], [1.568, 8.924, 14.764], [5.283, 1.72, 23.017], [0.696, 3.396, 15.094], [3.514, 4.493, 19.807], [0.027, 0.426, 23.387], [5.252, 0.651, 19.232], [7.023, 1.951, 19.639], [1.897, 5.717, 19.35], [1.253, 4.579, 17.726], [5.262, 5.781, 14.95], [3.561, 1.67, 18.862], [7.032, 5.677, 23.404], [8.784, 6.974, 23.026], [3.532, 2.866, 23.446], [3.535, 4.31, 21.921], [1.782, 0.471, 21.434], [-0.109, 4.756, 19.71], [3.535, 5.676, 23.396], [7.051, 4.55, 19.788], [10.081, 1.116, 15.97], [1.891, 4.219, 16.127], [3.794, 2.803, 11.407], [6.245, 1.485, 17.438], [7.468, 8.601, 18.462], [4.468, 7.156, 16.938], [2.681, 3.304, 13.301], [1.092, 1.917, 17.563], [1.97, 8.099, 16.505], [4.83, 8.66, 13.283], [6.905, 3.065, 14.904], [6.896, 6.513, 16.269], [4.73, 3.543, 14.788], [9.083, 10.394, 17.797], [3.2, 3.094, 16.311], [8.013, 0.355, 15.202], [2.717, 5.584, 15.432], [4.519, 10.074, 17.438], [0.158, 3.279, 18.435], [9.06, 2.596, 17.871]]}, "run_times": ["melt and quench of 2 cells with the learned potential PET-MAD, 64 runs (164 atoms): 1,967 to 5,320 s each on 4 vCPUs (AMD EPYC, Intel Xeon).", "r²SCAN relaxation, 128 runs (164 atoms): 101 to 835 s each on 16 vCPUs (AMD EPYC, Intel Xeon).", "HSE06 single point, 4 runs (164 atoms): 487 to 615 s each on 16 vCPUs (AMD EPYC)."]}